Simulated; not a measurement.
{"formula": "EuCuGa3", "space_group": "I4mm", "property": "orbital make-up of the electronic states", "method": {"name": "r²SCAN, with Löwdin's projections of the states", "program": "our DFT code", "known_error": "In our tests on 61 crystals, our DFT code and VASP agreed within 0.05 eV on a centre and 1 point on a share nine times in ten, but another choice of orbitals often changes a share by 10 to 60% of itself, and typically moves a centre by 0.1 eV, or by 0.3 for an early metal's d and 0.7 for a metal's p."}, "notes": ["Our DFT code projects the states on free atoms' orbitals, made orthogonal by Löwdin's method, and our own script averages over energy, so counts and shares are approximate.", "A shell's centre is the mean energy of the middle 80% of its filled states, over all its element's atoms, and its marks are the means around their 10% and 90% points. Its count includes its share of the bonds, so a formally empty shell has one too.", "Energies are from the Fermi level, and states are counted down to −12 eV, or −17 for Eu 5d, Ga 4s and Ga 4p. A shell may have gaps between its marks, so its centre is a mean and needn't be a level. Weight in a distant band can pull a mark far out, and the centre too.", "Densities of states are of both spins, and are converged to about 5%, except beside narrow peaks and in dips. Those at the Fermi level are averaged over about 0.1 eV, so beside a steep edge they take in its tail.", "The rest of the states lies in shells that aren't named, such as most elements' outer s, or in no orbital, as between the atoms. Most metals' empty p shells aren't projected on, so their neighbours' counts and shares take in part of that weight.", "The d shell of Eu is wide enough to take in part of the neighbours' states, so its weight in the filled states and at the Fermi level can be too high.", "These states are calculated without spin–orbit coupling, which would split Eu 4f.", "The remaining notes are on the crystal's structure and ground state.", "r²SCAN puts Eu's filled 4f levels too high, which narrows the gap of a compound of divalent Eu or closes it, and its volume can be 5% too small.", "r²SCAN can choose the wrong magnetic order in a metal."], "values": {"filled_shells": {"Eu 5d": {"electrons_per_atom": 1.8, "centre_eV": -2.91, "lower_mark_eV": -7.7, "upper_mark_eV": -0.4}, "Eu 4f": {"electrons_per_atom": 6.8, "centre_eV": -0.38, "lower_mark_eV": -0.6, "upper_mark_eV": -0.2}, "Cu 3d": {"electrons_per_atom": 9.7, "centre_eV": -3.44, "lower_mark_eV": -4.1, "upper_mark_eV": -2.6}, "Ga 4s": {"electrons_per_atom": 1.1, "centre_eV": -6.34, "lower_mark_eV": -9.6, "upper_mark_eV": -2.0}, "Ga 4p": {"electrons_per_atom": 2.1, "centre_eV": -3.12, "lower_mark_eV": -7.8, "upper_mark_eV": -0.7}}, "states_at_the_fermi_level_per_eV_per_atom": 0.52, "mean_states_per_eV_per_atom_in_ranges_from_the_fermi_level": {"−1.5 to 0 eV": 1.34, "−0.3 to 0 eV": 1.13, "0 to 0.3 eV": 0.37, "0 to 1.5 eV": 0.29}, "shares_at_the_fermi_level_percent": {"Eu 4f": 37, "Ga 4p": 31, "Eu 5d": 19, "Ga 4s": 5, "Cu 3d": 4, "the rest": 3}, "states_at_the_fermi_level_per_eV_per_atom_of_its_element": {"Eu 5d": 0.5, "Eu 4f": 0.98, "Cu 3d": 0.1, "Ga 4s": 0.047, "Ga 4p": 0.27}}, "structure": {"cell": {"a": 4.218, "c": 10.531}, "sites": [["Eu", "2a", 0, 0, 0], ["Cu", "2a", 0, 0, 0.3734], ["Ga", "2a", 0, 0, 0.6017], ["Ga", "4b", 0, 0.5, 0.2536]], "relaxed_in": "r²SCAN", "starting_structure": "a measured one from the Crystallography Open Database"}, "ground_state": {"method": "r²SCAN", "program": "our DFT code", "energy_above_hull_meV_per_atom": 0, "magnetic_order": "antiferromagnetic"}, "notes_on_the_results": {"notes": ["Within 1.5 eV of the Fermi level the density of states, per eV and atom and averaged over about 0.1 eV, is highest (4.85) at −0.40 eV. It stays above half of that from −0.53 to −0.23 eV. Within 1.5 eV of the Fermi level it is lowest (0.17) at +1.40 eV."]}, "run_times": {"this_property": ["Our DFT code, r²SCAN single point with density of states (10 atoms, 294 k-points, 1,859-point k-mesh for the density of states, spin-polarised): 1.9 min on 16 vCPUs (AMD EPYC)."]}}